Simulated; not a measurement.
{"formula": "Y(CN2)F", "space_group": "P2_1/m", "property": "point defect", "of": {"defect": "F on N's site", "site": ["N", "2e", 0.1381, 0.25, 0.8803]}, "method": {"name": "r²SCAN supercell at one k-point, searched from several starting structures in PBEsol, corrected for its size, and set against HSE06's band edges", "program": "VASP 6.6.1, with our DFT code for the band edges and the permittivity, and pydefect 0.10.1 for the correction"}, "notes": ["Charges from +2 to 0 were calculated, in a supercell of 80 atoms whose images lie 10.5 Å apart. There, at one mean-value k-point, away from Γ, VASP relaxed eleven defect structures with PBEsol, and then, with r²SCAN, the best at each charge that the defect held. A relaxation stops, often at its first step in the second functional, once it is predicted to gain under 4 meV more in the first or 8 meV in the second, and that gain is counted. One that runs out of steps may have up to 50 meV left. The size correction (after Kumagai and Oba) uses a static permittivity of 8.2 to 13.9 by axis.", "The remaining notes are on the crystal's structure and ground state.", "The gap in r²SCAN is typically 20 to 30% too narrow, by our tests."], "caution": "Some of these results are doubtful; see the notes after them.", "values": {"host_band_gap_eV": 4.56, "stable_charges": [2, 0], "further_charges_may_be_stable": true, "transition_levels": [{"charges": "+2/0", "above_valence_band_eV": 0.83, "below_conduction_band_eV": 3.73}], "formation_energy_with_fermi_level_at_valence_band_top_eV": {"+2": 0.27, "+1": 2.02, "0": 1.92}, "formation_energy_with_fermi_level_in_mid_gap_eV": 1.92, "growth_for_these_energies": {"chemical_potentials_from_elements_at_0_K_eV": {"F": -4.88, "N": -0.61}, "in_equilibrium_with": ["the phases into which the crystal would decompose, in its place", "elemental C", "solid YF₃ from the Materials Project", "solid Y₂(CN₂)₃ (structure by analogy)", "solid YN from the Materials Project"]}}, "structure": {"cell": {"a": 5.421, "b": 3.504, "c": 6.452, "beta": 97.38}, "sites": [["Y", "2e", 0.1443, 0.25, 0.2687], ["C", "2e", 0.3517, 0.25, 0.8318], ["N", "2e", 0.1381, 0.25, 0.8803], ["N", "2e", 0.5595, 0.25, 0.7831], ["F", "2e", 0.8346, 0.25, 0.4867]], "relaxed_in": "r²SCAN", "starting_structure": "a calculated one from the Alexandria database"}, "ground_state": {"method": "r²SCAN", "program": "our DFT code", "energy_above_hull_meV_per_atom": 12, "magnetic_order": "none"}, "notes_on_the_results": {"notes": ["Aligned by the mean electrostatic potential, HSE06's valence-band top lies 0.49 eV below r²SCAN's, and its conduction-band bottom 0.32 eV above r²SCAN's, whose gap is 3.75 eV with the supercell's settings. Unless it is said below, a deep level stays put while those edges move, so its depth changes by that edge's shift.", "The level (+2/0) takes more than one electron at once (negative U), and there the charge +1 lies 0.93 eV higher.", "At a charge of +2, it has 3 Y at 2.26 to 2.45 Å, 1 C at 2.28 Å, 3 N at 2.49 to 2.69 Å and 1 F at 2.67 Å, where N had 1 C at 1.24 Å, 3 Y at 2.44 to 2.50 Å, 1 F at 2.84 Å and 1 N at 2.88 Å, and lies 0.4 Å off the site, and one N atom has moved 1.3 Å towards the defect's site. At a charge of 0, it has 3 Y at 2.29 to 2.40 Å, 1 F at 2.66 Å, 2 N at 2.69 Å and 1 C at 2.71 Å, where N had 1 C at 1.24 Å, 3 Y at 2.44 to 2.50 Å, 1 F at 2.84 Å and 2 N at 2.88 Å, and lies 0.4 Å off the site, and one C atom has moved 1.4 Å away from the defect's site.", "By these energies the crystal can't form from F₂ and N₂ at 1000 K and 1 bar (−1.09 eV for F and −1.03 eV for N), so, of the growths that its competing phases allow, the one that needs the least of those gases is taken, whether or not it is the best. These energies put the crystal 12 meV per atom above its competing phases of other formulas, which is within the functional's error, so it is taken as level with them, which narrows the chemical potentials' range or fixes them.", "It didn't settle on every site, so a lower one may have been missed. No run was made at a negative charge, since the search stops where PBEsol shows no level of the defect's own for more electrons, so such a state isn't ruled out.", "The supercell's shape and volume were held, and the strain around this F reaches its images, so the formation energies may be too high or too low.", "Only the nearest neighbours are listed, so longer bonds may be left out. HSE06 often makes so wide a gap too narrow, by a few tenths of an eV or, in the widest, by over 2 eV, so levels may lie further from one edge or both than is given, and one just inside the true gap may be missed. The edges' error also passes into the formation energies of charged states, and of those with a shallow or localised carrier."], "on_the_method": {"known_error": "This sort of defect wasn't checked systematically, but donors' levels deeper than 0.1 eV were 0.4 eV from measured ones on average, and anion vacancies' 0.6 eV; formation energies were 0.5 eV off for Schottky and Frenkel pairs, nearly all in halides, and a like calculation of neutral oxygen vacancies was 0.8 eV off."}}, "run_times": {"this_property": ["Our DFT code, r²SCAN single point (10 atoms, 80 k-points): 6 s on 4 vCPUs (Intel Xeon).", "Our DFT code, HSE06 single point with band energies (10 atoms, 48 k-points, bands at 1 k-point): 19 s on 16 vCPUs (AMD EPYC).", "Our DFT code, r²SCAN single point with band energies (10 atoms, 160 k-points, bands at 4 k-points): 9 s on 4 vCPUs (Intel Xeon).", "Our DFT code, r²SCAN DFPT Γ-point phonons, permittivity and Born charges with their ground state (10 atoms, 80 k-points, further k-points of its own for the field's response): 14 s on 16 vCPUs (AMD EPYC).", "pydefect, finite-size charge corrections, 9 runs: 2 to 3 s each on 4 vCPUs, summing to 23 s.", "Its runs, timed or not, include those on the perfect crystal, and any on an element, but not those behind its hull of competing phases."]}}